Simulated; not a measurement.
{"formula": "EuSnI4", "space_group": "P2/m", "property": "band gap", "method": {"name": "HSE06, without phonons or spin–orbit coupling, but for the values that name the coupling", "program": "our DFT code", "known_error": "In our tests on three rock-salt chalcogenides of divalent europium, HSE06's gap was 1 to 1.5 eV narrower than the measured one, and we have no test on its other compounds."}, "notes": ["The least direct gap is taken within one spin.", "With divalent europium this gap depends on the code: VASP's is usually about 0.3 eV narrower than our DFT code's.", "HSE06's band edges were sought on its k-mesh, at points where the ground state's bands lie at or near their edges, and where its own levels pointed to a narrower gap. So a place that symmetry doesn't fix is usually taken from those bands, and is only rough.", "That is with the moments along c, and is only an estimate, since a magnet's band edges may be other states in the two methods.", "Coordinates of k are in the reciprocal axes of the conventional cell.", "The remaining notes are on the crystal's structure and ground state.", "r²SCAN can make the volume of a compound of divalent Eu 5% too small.", "r²SCAN puts europium's filled 4f states too high, so the real gap may be much wider than r²SCAN's.", "r²SCAN+rVV10 can choose the wrong magnetic order, or give one to a crystal that really has none."], "caution": "The crystal's structure or ground state is in some doubt; see the notes after the results.", "structure": {"cell": {"a": 6.978, "b": 4.557, "c": 7.949, "beta": 90.3}, "sites": [["Eu", "1a", 0, 0, 0], ["Sn", "1f", 0, 0.5, 0.5], ["I", "2m", 0.26, 0, 0.337], ["I", "2n", 0.2631, 0.5, 0.8296]], "relaxed_in": "r²SCAN+rVV10", "starting_structure": "a calculated one from the Alexandria database"}, "values": {"band_gap_eV": 2.56, "gap_type": "between opposite spins", "valence_top_at": "zone-boundary point k = (0, 0, 0.5)", "conduction_bottom_at": "Γ", "least_direct_gap_eV": 2.59, "least_direct_gap_at": "near k = (0.13, 0, 0)", "band_gap_with_spin_orbit_eV": 2.25}, "ground_state": {"method": "r²SCAN+rVV10", "program": "our DFT code", "energy_above_hull_meV_per_atom": 5, "band_gap_eV": 0.74, "band_gap_with_spin_orbit_eV": 0.43, "magnetic_order": "ferromagnetic", "kind_of_order_is_decided_in_this_method": false}, "notes_on_the_results": {"notes": ["The valence top is in the majority spin, and the conduction bottom in the other.", "The gap with spin–orbit coupling is HSE06's, less the 0.31 eV that the coupling takes from the gap in r²SCAN+rVV10 on this structure.", "The remaining notes are on the crystal's structure and ground state.", "The magnetic order is undecided, since the lowest states are too close to rank with confidence."]}, "run_times": {"this_property": ["Our DFT code, HSE06 single point with band energies (6 atoms, 45 k-points, bands at 10 k-points, spin-polarised): 68 s on 16 vCPUs (Intel Xeon)."]}}